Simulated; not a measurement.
{"material": "amorphous SiO₂/largely crystalline HfO₂ with an oxide layer of Ba", "family": "dipole layers between amorphous silica and largely crystalline hafnia", "design": {"dopant": "Ba", "codopant": null, "share": 50}, "added_cations_1e14_per_cm2": {"Ba": 7.26}, "method": "Learned potentials made this structure. NEP89 quenched the two films, and PET-MAD relaxed them, and then, with every mass set to 25 u, melted the middle of the stack at 5000 K, held it at 3200 K for 4.5 ps, cooled it to 1400 K in 9 ps and then to 100 K, and relaxed it. r²SCAN at 500 eV (PAW, Γ point, dipole correction) then relaxed it for up to 12 steps, towards 0.12 eV/Å. Atoms tagged 0 stayed where the potentials put them, and those tagged 2 moved as one body. The undoped stacks' and crystalline oxides' values were calculated beforehand in the DFT code, with the same PAW files. A threshold shift is the vacuum step of a blank, which is the same stack with a layer of HfO₂, less this stack's.", "check_against_measurements": "This method missed its check: for six elements, differences between mean shifts were 0.32 V off, where 0.25 was allowed and predicting no change gives 0.44. That supports a large change's direction, and not its size. The other quantities are unchecked. No measured shift was compared for Ba.", "limits": "There is no silicon channel, gate metal or fixed charge, and the layer was put at the interface by hand. The potentials have no explicit long-range electrostatics. PET-MAD's energies favour large dipoles more than r²SCAN's do, so it probably exaggerates differences between layers. The slab's free faces can set its gap. The melt's height is fixed by an assumed volume for each oxide, which the added thickness mostly repeats.", "note": "This is one small glass. Its step scatters from glass to glass by 0.6 to 1.2 V, depending on the layer, so only the mean of many is a prediction. A state's shares are as the DFT code divides it among the atoms, and another division would give other shares.", "zero_of_the_shifts": "The blank only adds HfO₂ to HfO₂, which should shift nothing, yet its vacuum step lies 0.26 ± 0.05 V from that of the stack with no layer, for an unknown cause. So the zero of these shifts is unsure by about that much, and those from the blank were mostly more negative than the measured ones.", "threshold_shift_of_all_cells_V": {"mean": -1.329, "standard_error": 0.079, "cells": 126, "mean_from_the_stack_with_no_layer": -1.066}, "r2SCAN": {"vacuum_step_hafnia_less_silica_eV": -0.244, "slab_gap_eV": 4.011, "highest_filled_state_shares": {"Si": 0.0, "O": 0.95, "Hf": 0.05, "Ba": 0.0}, "lowest_empty_state_shares": {"Si": 0.27, "O": 0.61, "Hf": 0.02, "Ba": 0.1}, "threshold_shift_V": -0.608, "largest_force_left_eV_per_angstrom": 0.339, "dopants": {"Ba": {"effective_coordination_number": 6.43, "oxygen_bond_angstrom": 2.753, "share_of_its_oxygens_on_Si": 0.65, "share_of_its_oxygens_on_Hf": 0.55}}, "Si_O_Si_bridges": 40, "oxygens_on_one_Si": 16, "O_O_bonds": 0}, "structure_from_the_learned_potentials": {"cell_angstrom": [10.5, 10.5, 29.0], "elements": "Si O Si O O O O O O Si O O O O Si Si O Si O Si O O O O Si O Si Si O O Si O O Si Si Si O O O Si O Si O O O Si Si Si Si O O O O O O O O O O O Si Si O O Si O O Si O O O O O O O Hf Hf O O Hf O O O Hf O O Hf O Hf O O Hf O Hf O O Hf Hf O O Hf O O Hf O O O O Hf Hf Hf O O O O O Hf O Hf O O O O O O O O Hf Hf O O O Hf Hf Hf O O O O O O Hf Hf O O Ba Ba O O O Ba O Ba Ba Ba O O O Ba Ba", "tags": "0001010000110101000111100111100111110110010100100001100100011101111000111121211111212121212121111122121121212222111221222221121112212212122212221111111111111111", "positions_angstrom": [[9.522, 5.212, 6.231], [1.116, 10.161, 7.441], [8.882, 2.516, 6.224], [1.5, 8.211, 9.431], [2.77, 6.05, 5.398], [8.649, 2.815, 12.368], [8.828, 3.955, 5.447], [6.67, 3.954, 8.797], [2.35, 8.626, 5.516], [1.227, 9.735, 5.852], [9.822, 7.071, 10.408], [0.136, 3.771, 13.958], [7.623, 1.512, 5.957], [4.137, 8.365, 9.799], [9.323, 7.994, 6.17], [3.284, 4.432, 8.976], [2.025, 3.406, 5.136], [4.542, 7.228, 8.681], [2.175, 1.933, 7.187], [2.676, 9.133, 10.069], [8.499, 1.053, 10.498], [0.659, 1.894, 9.195], [2.486, 9.383, 11.64], [5.944, 7.46, 7.863], [6.15, 8.318, 6.483], [8.036, 4.705, 14.844], [6.76, 8.495, 11.678], [10.372, 8.022, 9.267], [2.711, 0.166, 9.36], [8.635, 5.38, 7.598], [1.447, 2.0, 5.729], [5.825, 4.652, 13.35], [6.284, 2.276, 10.787], [6.446, 4.5, 14.801], [10.27, 2.615, 12.836], [0.467, 3.337, 9.946], [1.71, 0.561, 5.008], [4.232, 3.145, 9.4], [4.19, 9.145, 16.95], [3.375, 7.465, 5.967], [9.518, 6.581, 5.388], [7.601, 1.697, 11.715], [7.717, 8.217, 6.063], [4.18, 5.762, 9.381], [3.365, 7.484, 7.592], [2.111, 4.739, 6.112], [1.067, 5.026, 14.651], [8.258, 4.146, 8.574], [6.875, 0.624, 7.123], [3.033, 4.495, 7.408], [9.944, 7.774, 7.677], [7.844, 8.582, 12.987], [0.62, 3.074, 11.529], [5.924, 9.937, 6.575], [8.842, 2.826, 7.822], [9.841, 9.553, 9.677], [4.935, 7.755, 5.511], [0.576, 4.932, 6.61], [10.242, 9.147, 5.482], [0.355, 6.409, 14.222], [8.374, 10.211, 9.579], [5.787, 2.667, 9.271], [5.98, 1.523, 8.115], [7.255, 9.309, 10.323], [6.02, 1.391, 15.872], [9.448, 4.08, 9.784], [6.488, 6.966, 11.335], [1.67, 0.915, 8.339], [10.326, 1.927, 5.852], [8.086, 10.448, 7.968], [1.798, 4.28, 9.643], [7.419, 0.564, 15.716], [6.516, 10.002, 18.89], [0.154, 6.934, 18.073], [1.4, 4.63, 23.987], [4.484, 10.299, 18.462], [8.405, 6.075, 22.457], [6.475, 3.52, 19.141], [10.282, 10.034, 18.723], [10.468, 7.967, 19.739], [5.478, 9.21, 12.402], [1.428, 1.107, 20.394], [6.648, 2.24, 21.981], [10.08, 1.316, 19.583], [1.393, 2.187, 23.924], [9.005, 4.841, 17.906], [3.148, 3.482, 23.563], [1.31, 6.122, 20.201], [6.65, 3.489, 23.567], [2.514, 3.991, 18.936], [4.903, 9.881, 23.984], [2.923, 2.248, 19.802], [10.147, 7.482, 21.966], [3.253, 7.079, 19.696], [8.325, 0.99, 20.462], [1.864, 8.589, 19.495], [6.472, 9.506, 14.356], [8.359, 9.844, 17.51], [6.653, 10.209, 22.17], [8.406, 9.887, 23.981], [6.743, 1.618, 19.421], [3.153, 4.953, 22.172], [0.095, 2.958, 18.664], [6.541, 8.021, 19.923], [10.149, 10.208, 22.16], [6.511, 6.859, 18.224], [3.148, 2.232, 21.976], [2.622, 4.86, 14.336], [4.903, 0.824, 22.461], [10.153, 8.736, 23.55], [1.4, 0.821, 22.449], [10.142, 2.236, 21.97], [2.937, 1.08, 18.205], [8.396, 1.342, 18.075], [8.26, 6.197, 20.374], [8.401, 2.194, 23.933], [4.903, 6.072, 22.46], [3.612, 6.639, 17.758], [3.154, 8.735, 23.554], [6.663, 7.488, 21.975], [3.156, 7.481, 21.971], [3.155, 10.205, 22.163], [4.897, 4.633, 23.992], [4.584, 8.712, 19.748], [8.458, 8.474, 19.19], [1.402, 7.439, 23.919], [4.79, 1.249, 20.156], [0.634, 4.897, 18.406], [7.417, 5.21, 18.945], [8.412, 7.444, 23.932], [6.652, 4.96, 22.178], [6.996, 8.609, 16.272], [8.401, 0.828, 22.455], [1.402, 6.067, 22.453], [5.248, 7.43, 16.591], [4.896, 2.19, 23.937], [0.913, 4.722, 16.348], [4.908, 7.44, 23.93], [8.402, 4.638, 23.988], [10.152, 4.954, 22.167], [5.068, 6.31, 20.368], [6.658, 8.737, 23.56], [10.148, 3.484, 23.559], [1.404, 9.881, 23.974], [0.042, 1.164, 13.387], [3.676, 4.009, 16.593], [4.225, 6.522, 12.668], [5.547, 1.401, 17.444], [9.665, 9.369, 16.146], [6.133, 2.972, 15.474], [9.241, 2.714, 16.051], [5.159, 7.973, 14.664], [4.193, 0.879, 12.328], [8.485, 5.61, 12.161], [1.54, 9.173, 16.937], [5.058, 0.56, 14.845], [5.726, 5.493, 15.928], [6.971, 0.806, 12.847], [10.478, 9.214, 12.614], [8.992, 6.8, 16.011]]}, "structure_after_r2SCAN": {"cell_angstrom": [10.5, 10.5, 29.0], "elements": "Si O Si O O O O O O Si O O O O Si Si O Si O Si O O O O Si O Si Si O O Si O O Si Si Si O O O Si O Si O O O Si Si Si Si O O O O O O O O O O O Si Si O O Si O O Si O O O O O O O Hf Hf O O Hf O O O Hf O O Hf O Hf O O Hf O Hf O O Hf Hf O O Hf O O Hf O O O O Hf Hf Hf O O O O O Hf O Hf O O O O O O O O Hf Hf O O O Hf Hf Hf O O O O O O Hf Hf O O Ba Ba O O O Ba O Ba Ba Ba O O O Ba Ba", "tags": "0001010000110101000111100111100111110110010100100001100100011101111000111121211111212121212121111122121121212222111221222221121112212212122212221111111111111111", "positions_angstrom": [[9.522, 5.212, 6.231], [1.116, 10.161, 7.441], [8.882, 2.516, 6.224], [1.416, 8.105, 9.381], [2.77, 6.05, 5.398], [8.482, 2.957, 12.165], [8.828, 3.955, 5.447], [6.67, 3.954, 8.797], [2.35, 8.626, 5.516], [1.227, 9.735, 5.852], [9.617, 7.036, 10.333], [-0.349, 4.397, 13.482], [7.623, 1.512, 5.957], [3.978, 8.382, 9.737], [9.323, 7.994, 6.17], [3.267, 4.431, 8.972], [2.025, 3.406, 5.136], [4.542, 7.228, 8.681], [2.175, 1.933, 7.187], [2.52, 9.09, 10.033], [8.531, 1.119, 10.392], [0.651, 1.9, 9.162], [2.217, 9.361, 11.576], [5.944, 7.46, 7.863], [6.15, 8.318, 6.483], [7.406, 4.913, 14.333], [6.376, 8.63, 11.364], [10.285, 7.992, 9.28], [2.658, 0.157, 9.377], [8.635, 5.38, 7.598], [1.447, 2.0, 5.729], [5.252, 4.807, 12.792], [6.213, 2.207, 10.756], [5.81, 4.721, 14.273], [10.062, 2.928, 12.751], [0.445, 3.332, 9.926], [1.71, 0.561, 5.008], [4.207, 3.127, 9.371], [3.459, 9.424, 16.339], [3.375, 7.465, 5.967], [9.518, 6.581, 5.388], [7.58, 1.704, 11.593], [7.717, 8.217, 6.063], [4.137, 5.755, 9.358], [3.365, 7.484, 7.592], [2.111, 4.739, 6.112], [0.556, 5.547, 14.343], [8.258, 4.146, 8.574], [6.875, 0.624, 7.123], [3.033, 4.495, 7.408], [9.944, 7.774, 7.677], [7.297, 8.441, 12.772], [0.592, 2.96, 11.488], [5.924, 9.937, 6.575], [8.842, 2.826, 7.822], [9.843, 9.552, 9.69], [4.935, 7.755, 5.511], [0.576, 4.932, 6.61], [10.242, 9.147, 5.482], [-0.11, 6.999, 14.079], [8.403, 10.242, 9.54], [5.768, 2.664, 9.255], [5.98, 1.523, 8.115], [7.225, 9.388, 10.191], [5.361, 1.663, 15.378], [9.456, 4.091, 9.76], [5.979, 7.182, 10.828], [1.67, 0.915, 8.339], [10.326, 1.927, 5.852], [8.086, 10.448, 7.968], [1.794, 4.262, 9.661], [6.749, 0.831, 15.343], [5.784, 10.28, 18.306], [-0.606, 7.21, 17.531], [0.634, 4.879, 23.396], [3.724, 10.558, 17.87], [7.639, 6.324, 21.866], [5.675, 3.753, 18.518], [9.549, 10.301, 18.116], [9.75, 8.26, 19.18], [5.231, 9.64, 11.928], [0.678, 1.32, 19.814], [5.882, 2.488, 21.39], [9.336, 1.584, 19.026], [0.627, 2.436, 23.333], [8.29, 5.067, 17.426], [2.383, 3.732, 22.972], [0.553, 6.416, 19.642], [5.884, 3.738, 22.976], [1.819, 4.3, 18.462], [4.137, 10.13, 23.392], [2.153, 2.487, 19.229], [9.381, 7.731, 21.375], [2.538, 7.335, 19.114], [7.578, 1.223, 19.889], [1.148, 8.862, 18.874], [6.01, 9.748, 13.945], [7.676, 10.134, 16.997], [5.887, 10.458, 21.579], [7.64, 10.136, 23.39], [5.982, 1.864, 18.89], [2.387, 5.202, 21.58], [-0.552, 3.21, 18.139], [5.823, 8.265, 19.34], [9.383, 10.458, 21.568], [5.787, 7.082, 17.65], [2.382, 2.481, 21.384], [2.107, 5.377, 14.025], [4.137, 1.073, 21.87], [9.387, 8.985, 22.958], [0.635, 1.07, 21.857], [9.376, 2.485, 21.378], [2.192, 1.356, 17.613], [7.691, 1.652, 17.559], [7.444, 6.453, 19.799], [7.635, 2.443, 23.342], [4.137, 6.321, 21.869], [2.891, 6.917, 17.175], [2.388, 8.984, 22.962], [5.897, 7.736, 21.384], [2.39, 7.73, 21.38], [2.389, 10.454, 21.572], [4.131, 4.882, 23.4], [3.863, 8.948, 19.137], [7.735, 8.738, 18.646], [0.636, 7.688, 23.328], [4.016, 1.483, 19.585], [-0.072, 5.175, 17.936], [6.649, 5.43, 18.382], [7.646, 7.692, 23.34], [5.886, 5.209, 21.586], [6.305, 8.855, 15.833], [7.635, 1.077, 21.864], [0.636, 6.316, 21.862], [4.54, 7.704, 16.016], [4.13, 2.439, 23.346], [0.312, 5.039, 15.936], [4.142, 7.689, 23.338], [7.636, 4.887, 23.397], [9.386, 5.203, 21.576], [4.315, 6.538, 19.776], [5.892, 8.986, 22.968], [9.382, 3.732, 22.968], [0.638, 10.13, 23.383], [-0.184, 1.67, 13.684], [3.075, 4.282, 16.2], [3.625, 6.738, 12.282], [4.77, 1.668, 16.891], [8.895, 9.622, 15.504], [5.495, 3.231, 14.984], [8.651, 2.976, 15.591], [4.563, 8.277, 14.111], [3.521, 1.113, 11.936], [7.921, 5.724, 11.81], [0.826, 9.244, 16.311], [4.541, 0.834, 14.24], [5.087, 5.77, 15.333], [7.27, 0.681, 12.742], [9.805, 9.493, 12.8], [8.193, 7.02, 15.56]]}, "run_times": ["melt and quench of 2 cells with the learned potential PET-MAD, 64 runs (160 atoms): 2,282 to 7,462 s each on 4 vCPUs (AMD EPYC, Intel Xeon).", "r²SCAN relaxation, 126 runs (160 atoms): 100 to 864 s each on 16 vCPUs (AMD EPYC, Intel Xeon).", "HSE06 single point, 4 runs (160 atoms): 441 to 710 s each on 16 vCPUs (AMD EPYC, Intel Xeon)."]}